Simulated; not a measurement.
{"formula": "Sr6YRh(BO3)6", "space_group": "R-3", "property": "Seebeck coefficient against doping and temperature", "of": {"carriers": "electrons"}, "method": {"name": "Boltzmann equation at a constant relaxation time, on HSE06's bands with spin–orbit coupling, as our own script fitted them to its levels and r²SCAN's", "program": "The DFT code and BoltzTraP2 26.3.1", "known_error": "In our only tests with gaps over 1 eV in r²SCAN, on three oxides and TiCoSb, whose gaps reach 2.2 eV, it fell short of all 14 measured coefficients, typically by a third."}, "notes": ["BoltzTraP2 interpolated the bands from 22 k-points that symmetry leaves distinct, and misses further points near the edges by about 1 meV.", "Each mass is that of one parabolic band with as many electrons and the same conductivity or Seebeck coefficient.", "The values without an axis are for grains of all orientations side by side.", "While one sign of carrier conducts, the coefficient depends on how the relaxation time changes with energy, and not on its length. The second set of values has scattering in proportion to the density of states, which in doped crystals missed measurements by more, nearly always falling short, and sometimes had the wrong sign.", "The highest power factor is sought among the dopings of 10¹⁷ to 10²¹ per cm³ that give the coefficient the carriers' own sign, and leave the Fermi level within 0.5 eV of the gap.", "Doping only moves the Fermi level in the static crystal's bands, which is crude at 10²¹ per cm³. Phonon drag and polarons are left out, and whether the crystal can be so doped or so heated isn't calculated.", "The remaining notes are on the crystal's structure and ground state.", "In our tests on compounds of Rh, Ir, Pd, Pt or Au with oxygen or a halogen, the gap in r²SCAN was typically 30 to 50% narrower than HSE06's, which may itself be too wide."], "caution": "Some of these results are doubtful; see the notes after them.", "values": {"net_doping_per_cm3": [1e+18, 1e+19, 1e+20, 1e+21], "seebeck_coefficient_microvolt_per_K": {"300 K": [-733, -535, -339, -152], "600 K": [-778, -579, -380, -178], "900 K": [-787, -588, -389, -184]}, "seebeck_coefficient_with_scattering_by_density_of_states_microvolt_per_K": {"300 K": [-647, -449, -257, -107], "600 K": [-744, -546, -349, -156], "900 K": [-771, -572, -374, -172]}, "seebeck_coefficient_by_axis_microvolt_per_K": {"a": {"300 K": [-740, -542, -345, -155], "600 K": [-780, -582, -383, -180], "900 K": [-788, -590, -391, -186]}, "c": {"300 K": [-711, -513, -318, -138], "600 K": [-768, -570, -371, -170], "900 K": [-781, -583, -384, -179]}}, "conductivity_over_relaxation_time_1e18_per_ohm_m_s": {"300 K": [0.0037, 0.037, 0.37, 3.2], "600 K": [0.0024, 0.024, 0.24, 2.2], "900 K": [0.0017, 0.017, 0.17, 1.6]}, "conductivity_over_relaxation_time_by_axis_1e18_per_ohm_m_s": {"a": {"300 K": [0.0044, 0.043, 0.43, 3.8], "600 K": [0.0029, 0.029, 0.29, 2.6], "900 K": [0.0021, 0.021, 0.21, 1.9]}, "c": {"300 K": [0.0025, 0.025, 0.24, 1.9], "600 K": [0.0014, 0.014, 0.14, 1.2], "900 K": [0.00099, 0.0099, 0.098, 0.88]}}, "fermi_level_above_the_conduction_band_bottom_eV": {"300 K": [-0.16, -0.1, -0.04, 0.04], "600 K": [-0.38, -0.26, -0.14, -0.01], "900 K": [-0.6, -0.43, -0.25, -0.06]}, "conductivity_mass_in_electron_masses": {"300 K": [7.5, 7.6, 7.7, 8.9], "600 K": [12, 12, 12, 13], "900 K": [16, 16, 16, 18]}, "seebeck_mass_in_electron_masses": {"300 K": [6.4, 6.4, 6.5, 6.2], "600 K": [4.5, 4.5, 4.5, 3.9], "900 K": [3.2, 3.2, 3.2, 2.8]}, "highest_power_factor_over_relaxation_time_1e10_W_per_m_K2_s": {"300 K": 7.5, "600 K": 6.9, "900 K": 5.4}, "doping_at_that_power_factor_per_cm3": {"300 K": 7e+20, "600 K": 8e+20, "900 K": 8e+20}, "seebeck_coefficient_at_that_power_factor_microvolt_per_K": {"300 K": -179, "600 K": -199, "900 K": -202}, "gap_of_these_bands_eV": 4.32}, "structure": {"cell": {"a": 12.231, "c": 9.116}, "sites": [["Sr", "18f", 0.0427, 0.4708, 0.3034], ["Y", "3a", 0, 0, 0], ["Rh", "3b", 0, 0, 0.5], ["B", "18f", 0.0562, 0.1928, 0.2408], ["O", "18f", 0.0071, 0.2631, 0.1873], ["O", "18f", 0.0322, 0.8726, 0.1534], ["O", "18f", 0.0419, 0.1631, 0.3895]], "relaxed_in": "r²SCAN", "starting_structure": "a calculated one from the Materials Cloud three-dimensional crystals database, as copied in the data set Massive Atomic Diversity"}, "ground_state": {"method": "r²SCAN", "program": "dft", "energy_above_hull_meV_per_atom": 0, "magnetic_order": "none"}, "notes_on_the_results": {"notes": ["The electrons are so heavy that they may hop rather than move in bands, which the calculation assumes.", "The bands are r²SCAN's, corrected by a fit to HSE06's own levels at 24 k-points. Near the edges the fit misses a point that is left out of it by about 1 meV, on average.", "The bands have a gap of 4.32 eV, against a gap of 2.73 eV in r²SCAN with spin–orbit coupling.", "Within 0.3 eV of their bottom, the conduction bands have minima at Γ (one valley) and at Γ (one valley, 0.03 eV higher)."]}, "run_times": {"this_property": ["r²SCAN+SOC single point with band energies, 4 runs (32 atoms, 3×3×3 k-mesh): from 14 s (bands at 3 k-points) to 38 s (bands at 24 k-points) on 16 vCPUs (AMD EPYC), summing to 98 s.", "Gaussian-process model of a hybrid's correction to the bands, 3 runs: 1 s each on 4 vCPUs (AMD EPYC), summing to 3 s.", "HSE06+SOC single point with band energies, 3 runs (32 atoms, 3×3×3 k-mesh, bands at 6 k-points, light settings): 4.3 to 4.7 min each on 16 vCPUs (AMD EPYC), summing to 14 min.", "BoltzTraP2, band interpolation and Boltzmann transport (32 atoms, 11 bands, 22 irreducible k-points): 4 s on 4 vCPUs (AMD EPYC).", "BoltzTraP2, band interpolation and search for valleys (32 atoms, 11 bands, 22 irreducible k-points): 2 s on 4 vCPUs (AMD EPYC).", "Together these used 4.1 vCPU-hours."]}}